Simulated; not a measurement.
{"formula": "CaNi6Ge4", "space_group": "P-6m2", "property": "relaxed structure and formation energy", "method": {"name": "r²SCAN", "program": "dft", "known_error": "On alloys and other crystals with few anions or none in our tests, it missed measured formation enthalpies by 0.05 eV per atom and volumes by 1.5% on average. Its competing phases and elements may have used any of our builds. Put on one zero, their energies agreed within 0.13 meV per atom in nine of ten, but about one magnetic run in fifty ended in another state."}, "notes": ["A learned potential took the relaxation's first steps, and DFT finished it. No distortion of lower symmetry was looked for, except any that an order of spins or orbitals brings, so the crystal may be unstable against one.", "The hull is built from a list of measured and predicted phases of these elements, in the same method. Most of those were relaxed by a learned potential and then loosely by DFT, which in a few left the potential's cell as it was.", "In our tests the cohesive energies of 22 transition metals missed by 0.4 eV per atom on average, and a compound carries its elements' errors in proportion.", "The states at the Fermi level are averaged over about 0.1 eV.", "A label such as Ni1 counts that element's sites, in the structure's order.", "The formation energy is relative to fcc Ca, ferromagnetic fcc Ni and diamond Ge.", "Our list of phases has no other structure of this formula, so none was compared."], "values": {"formation_energy_eV_per_atom": -0.396, "energy_above_hull_meV_per_atom": 3, "cohesive_energy_eV_per_atom": 4.53, "band_gap_eV": 0.0, "states_at_fermi_level_per_eV_per_atom": 0.43, "unenhanced_sommerfeld_coefficient_mJ_per_K2_per_mol_of_atoms": 1.01, "density_g_per_cm3": 7.64, "volume_Å3_per_atom": 13.49, "magnetic_order": "none", "dimensions_of_bonding": 3, "is_polar": false, "nearest_neighbours_Å": {"Ni–Ge": 2.34, "Ca–Ge": 2.92}, "neighbours": {"Ca": "6 Ge at 2.92 Å and 6 Ni at 3.06 Å", "Ni1": "5 Ge (1 at 2.39 and 4 at 2.46 Å) and 6 Ni (2 at 2.63 and 4 at 2.80 Å)", "Ni2": "4 Ge (2 at 2.34 and 2 at 2.38 Å), 6 Ni (2 at 2.57 and 4 at 2.80 Å) and 2 Ca at 3.06 Å", "Ge1": "9 Ni (6 at 2.38 and 3 at 2.39 Å)", "Ge2": "6 Ni (2 at 2.34 and 4 at 2.46 Å), 2 Ge at 2.88 Å and 2 Ca at 2.92 Å"}, "shortest_distances_of_other_pairs_Å": {"Ca–Ca": 3.73}, "lowest_mixture_of_other_formulas": [{"formula": "CaNi5Ge3", "space_group": "Cmcm", "share_of_atoms": 0.409, "formation_energy_eV_per_atom": -0.425, "structure_is_from": "Alexandria"}, {"formula": "Ni5Ge3", "space_group": "C2/c", "share_of_atoms": 0.364, "formation_energy_eV_per_atom": -0.27, "structure_is_from": "the Materials Project"}, {"formula": "CaNi2Ge2", "space_group": "I4/mmm", "share_of_atoms": 0.227, "formation_energy_eV_per_atom": -0.557, "structure_is_from": "the Materials Project"}], "energy_above_that_mixture_meV_per_atom": 3}, "structure": {"cell": {"a": 6.773, "c": 3.734}, "sites": [["Ca", "1a", 0, 0, 0], ["Ni", "3j", 0.5371, 0.4629, 0], ["Ni", "3k", 0.207, 0.793, 0.5], ["Ge", "1c", "1/3", "2/3", 0], ["Ge", "3k", 0.8086, 0.1914, 0.5]], "relaxed_in": "r²SCAN", "before_relaxation": {"source": "a calculated one from the Open Quantum Materials Database", "space_group": "P-6m2", "cell": {"a": 6.859, "c": 3.75}, "sites": [["Ca", "1a", 0, 0, 0], ["Ni", "3j", 0.5369, 0.4631, 0], ["Ni", "3k", 0.2063, 0.7937, 0.5], ["Ge", "1c", "1/3", "2/3", 0], ["Ge", "3k", 0.8089, 0.1911, 0.5]]}}, "notes_on_the_results": {"notes": ["The relaxed crystal is itself among the listed phases, one from OQMD.", "No lower state came from starting with parallel spins."]}, "run_times": {"relaxation_and_ground_state": ["The learned potential PET-OMat, first guess at the structure, which DFT may not use (11 atoms): 8 s on 4 vCPUs (Intel Xeon).", "r²SCAN single point, 5 runs (11 atoms): from 10 s (270 k-points, light settings) to 44 s (832 k-points) on 4 vCPUs, summing to 1.9 min.", "r²SCAN relaxation (11 atoms, 360 k-points, 8 steps): 29 s on 4 vCPUs (Intel Xeon 6975P-C).", "r²SCAN single point with band energies (11 atoms, 396 k-points, bands at 148 k-points): 53 s on 4 vCPUs (Intel Xeon 6975P-C).", "Together these used 14 vCPU-minutes."]}}